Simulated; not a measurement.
{"formula": "Nb3MoO8", "space_group": "Cm", "property": "vacancy", "of": {"defect": "Nb vacancy", "charge": 0}, "method": {"name": "r²SCAN+U (U = 2.7 eV on Mo) supercell, relaxed in a fixed cell", "program": "dft", "known_error": ""}, "notes": ["Only the neutral defect was calculated, though in a crystal with a gap a charged one may cost less.", "An element's sites are numbered in the order in which the structure lists them.", "The remaining notes are on the crystal's structure and ground state.", "The gap in r²SCAN+U may be too narrow, but a U on Mo or W can also open a gap in a crystal that is really a metal.", "r²SCAN+U can choose the wrong magnetic order, or give one to a crystal that really has none."], "caution": "The crystal's structure or ground state is in some doubt; see the notes after the results.", "values": {"formation_energy_with_its_atom_put_in_its_element_eV": null, "element_as": null, "change_of_net_moment_muB": null}, "structure": {"cell": {"a": 12.698, "b": 4.034, "c": 6.819, "beta": 107.48}, "sites": [["Nb", "2a", 0, 0, 0], ["Nb", "2a", 0.097, 0, 0.5804], ["Nb", "2a", 0.3037, 0, 0.0141], ["Mo", "2a", 0.4032, 0, 0.6029], ["O", "2a", 0.0596, 0, 0.2875], ["O", "2a", 0.143, 0, 0.9359], ["O", "2a", 0.2506, 0, 0.6647], ["O", "2a", 0.3416, 0, 0.2897], ["O", "2a", 0.4592, 0, 0.9453], ["O", "2a", 0.5668, 0, 0.5879], ["O", "2a", 0.8321, 0, 0.9772], ["O", "2a", 0.9449, 0, 0.6518]], "relaxed_in": "r²SCAN+U (U = 2.7 eV on Mo)", "starting_structure": "a calculated one from the Alexandria database"}, "ground_state": {"method": "r²SCAN+U", "program": "dft", "energy_above_hull_meV_per_atom": 108, "magnetic_order": "antiferromagnetic", "kind_of_order_is_decided_in_this_method": false}, "notes_on_the_results": {"notes": ["Its energy isn't settled. The crystal itself has a lower form, into which the defect lets it relax. With the atom put back, the supercell of 96 atoms relaxes to 11 meV per atom under the crystal, or 1.03 eV in all. There Nb has moved furthest, by 0.27 Å, and to within 0.1 Å the space group is P1. It changes the moments of atoms over 5.0 Å away by up to 0.5 μB, so the supercell has left the crystal's magnetic state. In a supercell of 96 atoms that repeats every 10.8 Å, the calculation gave 0.80 eV for the vacancy on Nb1, against bcc Nb (space group Im-3m). The vacancy is set against the supercell relaxed without it, which lies 1.03 eV under the undistorted crystal. The cell's net moment changed by 1.00 μB. A lone vacancy's energy in this crystal may be very different, so nothing here counts as a value. A learned potential (PET-OMat) finds the crystal itself ready to distort, as DFT does, so DFT started from the undistorted crystal. There was no general search for other minima, and one may be lower. Five further starting structures for DFT, on one of the sites, had a new bond or two between the vacancy's anions, or one anion moved into the empty site. One of the first kind gave the lowest form, though those anions moved apart again. Its lead over the other forms may include the crystal's own gain. Such a starting structure might lower another site too.", "The remaining notes are on the crystal's structure and ground state.", "Started from a learned potential's guess instead, DFT relaxes the crystal into another form, with space group P1 and 13.73 Å³ per atom, which is 19 meV per atom lower, and which the energy above the hull doesn't count.", "The lowest calculated mixture of competing phases rests on the fitted energy of Mo, with which that metal's compounds are usually off by 0.1 eV for each of its atoms, and seldom by over 0.3. Alloys and other metal-rich compounds of Mo are left out in r²SCAN+U, and one of them might lower the mixture.", "In its magnetic order, a distortion strains the crystal by up to 0.2% and shifts atoms by up to 0.02 Å, which is averaged out in the structure that is given."]}, "run_times": {"this_property": ["The learned potential PET-OMat, relaxations of a supercell with a vacancy (95 atoms, 3 defect positions): 2.2 min on 16 vCPUs (Intel Xeon).", "r²SCAN+U relaxation in a fixed cell, 26 runs (8 k-points, spin-polarised): from 3.2 min (96 atoms, 8 steps) to 11 min (95 atoms, 21 steps) on 16 vCPUs (AMD EPYC), summing to 3.5 h.", "r²SCAN+U single point, 5 runs (spin-polarised): from 18 s (24 atoms, 32 k-points) to 4.8 min (96 atoms, 36 k-points) on 16 vCPUs (AMD EPYC), summing to 14 min.", "Together these used 60 vCPU-hours.", "Its runs, timed or not, include those on the perfect crystal, but not any shared ones behind its element's energy."]}}